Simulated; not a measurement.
{"formula": "Cr4GeSe8", "space_group": "F-43m", "property": "lattice thermal conductivity", "of": {"temperature_K": 300}, "method": {"name": "the phonons' Boltzmann equation with three-phonon, four-phonon and isotope scattering but none by electrons or spins, and wave-like tunnelling between branches, on forces from r²SCAN", "program": "The DFT code, phono3py 4.13 and FourPhonon 1.3, with our own scripts for the force constants", "known_error": "In our test of r²SCAN near 300 K on 44 crystals that are bonded in three dimensions, it lay typically 13% above single crystals' measured values and 50% above polycrystals', and one in ten was off by a factor of 2. None of those was a metal or a magnet, or held hydrogen."}, "notes": ["The crystal is taken as perfectly ordered, and any mixing of its elements on one kind of site, as in a solid solution, would usually lower the conductivity, and greatly if their masses differ widely.", "The conductivity is a mean over directions, for the perfect lattice as it is at 0 K, whether or not that survives to this temperature.", "The force constants were fitted to the forces in 30 randomly displaced supercells, without the long-range forces of Born charges, which need a gap.", "In r²SCAN the crystal has no gap, or one of under 0.1 eV. Heat that electrons carry, which is most of a good metal's, is left out, and so is their scattering of phonons. In our test, InAs, InSb and black phosphorus, whose calculated gaps are under 0.1 eV, came within 13% of their measured conductivities. Cu, TiC and θ-TaN came within 15% of the lattice's part in published calculations that have that scattering, but W was 4 times as high. Al was about 2 to 3.5 times as high as published even without it. TiN, HfN, TaC and NbC, which were checked for their high values, were 4 to 9 times as high as published lattice parts.", "The strongest bonds set the cubic forces' share, which says little of a loosely held atom.", "The carriers' medians are weighted by the heat that each mode carries, and that of the free path needn't be the product of the other two. These medians follow whichever modes still carry the heat, so more scattering can raise them.", "Branches are counted from the lowest at each wavevector.", "The phonons' mesh has 729 wavevectors, and a listed mode's share of the heat is that of all its equivalent wavevectors together. The modes nearest Γ also stand for the longer waves that the mesh misses, so their shares, and those of the lowest frequencies, depend on the mesh.", "Tunnelling between branches is in the conductivity, and is left out of the shares of the heat and of the medians.", "An element's sites are numbered in the order in which the structure lists them.", "The heat capacity and the diffusivity too are the vibrations' alone.", "The supercells' electrons are smeared by 0.2 eV, which weakens any anomaly that comes from the Fermi surface.", "Wavevectors q are in the reciprocal axes of the conventional cell.", "The remaining notes are on the crystal's structure and ground state.", "r²SCAN can give a metal moments that are too large, or that the real one lacks, and can choose the wrong order."], "caution": "Some of these results are doubtful; see the notes after them.", "structure": {"cell": {"a": 10.492}, "sites": [["Cr", "16e", 0.383, 0.383, 0.383], ["Ge", "4a", 0, 0, 0], ["Se", "16e", 0.134, 0.134, 0.134], ["Se", "16e", 0.6178, 0.6178, 0.6178]], "relaxed_in": "r²SCAN", "starting_structure": "a calculated one, made by putting other elements into a structure from the Materials Project or the Crystallography Open Database and relaxing it with the learned potential PET-OMat"}, "values": {"conductivity_W_per_m_K": 7.6, "isotopically_pure_conductivity_W_per_m_K": 7.7, "conductivity_in_100_nm_grains_W_per_m_K": 3.4, "frequency_below_which_heat_is_carried_in_100_nm_grains_cm-1": {"50%": 49, "90%": 106}, "percent_of_heat_by_the_lowest_three_branches_in_100_nm_grains": 79, "lattice_thermal_diffusivity_mm2_per_s": 4.3, "isochoric_heat_capacity_MJ_per_m3_K": 1.75, "heat_carriers": {"median_free_path_nm": 130, "median_speed_km_per_s": 2.1, "median_lifetime_ps": 50, "percent_of_heat_capacity_that_carries_half_the_heat": 0.73}, "frequency_below_which_heat_is_carried_cm-1": {"50%": 37, "90%": 73}, "percent_of_heat_by_frequency_cm-1": {"0 to 20": 19, "20 to 40": 32, "40 to 60": 32, "60 to 80": 8, "80 to 100": 3, "100 to 120": 3, "over 120": 3}, "percent_of_heat_by_branch": {"1": 28, "2": 38, "3": 25, "4": 2, "5": 1, "6": 1, "7 to 39": 6}, "modes_that_carry_the_most_heat": [{"branch": 3, "at": "q = (1/9, 1/9, 1/9)", "equivalent_wavevectors": 8, "frequency_cm-1": 26, "speed_km_per_s": 4.1, "lifetime_ps": 110, "percent_of_heat": 7.3}, {"branch": 1, "at": "q = (1/9, 1/9, 1/9)", "equivalent_wavevectors": 8, "frequency_cm-1": 13, "speed_km_per_s": 2.1, "lifetime_ps": 290, "percent_of_heat": 5.1}, {"branch": 2, "at": "q = (1/9, 1/9, 1/9)", "equivalent_wavevectors": 8, "frequency_cm-1": 13, "speed_km_per_s": 2.1, "lifetime_ps": 290, "percent_of_heat": 5.1}, {"branch": 2, "at": "q = (2/9, 0, 0)", "equivalent_wavevectors": 6, "frequency_cm-1": 17, "speed_km_per_s": 2.3, "lifetime_ps": 320, "percent_of_heat": 4.6}, {"branch": 1, "at": "q = (2/9, 0, 0)", "equivalent_wavevectors": 6, "frequency_cm-1": 17, "speed_km_per_s": 2.3, "lifetime_ps": 320, "percent_of_heat": 4.6}, {"branch": 3, "at": "q = (1/3, 1/9, 1/9)", "equivalent_wavevectors": 24, "frequency_cm-1": 46, "speed_km_per_s": 3.6, "lifetime_ps": 34, "percent_of_heat": 3.6}, {"branch": 2, "at": "q = (2/9, 2/9, 0)", "equivalent_wavevectors": 12, "frequency_cm-1": 24, "speed_km_per_s": 2.4, "lifetime_ps": 140, "percent_of_heat": 3.5}, {"branch": 2, "at": "q = (1/3, 1/9, 1/9)", "equivalent_wavevectors": 24, "frequency_cm-1": 27, "speed_km_per_s": 2.1, "lifetime_ps": 86, "percent_of_heat": 3.2}], "heat_capacity_weighted_anharmonic_linewidth_percent_of_frequency": 0.84, "cubic_forces_at_classical_thermal_displacements_percent_of_harmonic": 18, "four_phonon_percent_of_heat_carrying_phonons_scattering": 4, "tunnelling_percent_of_conductivity": 2}, "ground_state": {"method": "r²SCAN", "program": "dft", "energy_above_hull_meV_per_atom": 14, "magnetic_order": "antiferromagnetic", "kind_of_order_is_decided_in_this_method": false}, "notes_on_the_results": {"notes": ["The forces are those of the antiferromagnetic state that was calculated, at 0 K. Its spins then have less symmetry than the crystal, so the fit averages the force constants over their domains, and misses the harmonic forces by 2.2%. Heat that the spins carry is left out, and so is their scattering of phonons. That scattering would lower the lattice's part, above all where the spins are disordered.", "The conductivity would be 4% higher without four-phonon scattering, and unchanged in the relaxation-time approximation.", "Our own correction for the longest sound waves, which phono3py's mesh samples poorly, gives 14% of the conductivity.", "The grains' walls are taken to scatter every phonon. The conductivity in grains includes 0.12 W/(m K) of tunnelling, which was calculated again with the walls' scattering added to the modes' widths.", "By the fitted force constants, the lowest optical mode at Γ is 92 cm⁻¹, with 69% of its kinetic energy on Se (53% on Se2 and 15% on Se1) and 31% on Cr; and the lowest mode of the waves that double the cell, at L, is 47 cm⁻¹, moving the atoms mostly across the wavevector, with 71% of its kinetic energy on Se (43% on Se2 and 29% on Se1) and 26% on Cr. A mode can be low because its atoms are heavy, so these shares needn't show which atom is held most loosely.", "A separate calculation of its harmonic spectrum, by frozen waves, found no imaginary mode at its own wavevectors.", "The remaining notes are on the crystal's structure and ground state.", "The magnetic order is undecided, since the lowest states are too close to rank with confidence.", "In its magnetic order, a distortion strains the crystal by up to 0.3%, which is averaged out in the structure that is given.", "The ground state's bands, in r²SCAN, touch or overlap only slightly, and that functional can close a real gap."]}, "run_times": {"this_property": ["Drawing of randomly displaced supercells: 1 s on 4 vCPUs (AMD EPYC).", "r²SCAN single point, 34 runs (spin-polarised): from 89 s (78 atoms, 16 k-points) to 5.8 min (130 atoms, 18 k-points) on 16 vCPUs (AMD EPYC), summing to 1.8 h.", "phono3py and FourPhonon, phonon Boltzmann transport with three-phonon scattering and randomly sampled four-phonon processes, after a fit of force constants to given forces (13 atoms, 729 three-phonon q-points): 86 s on 16 vCPUs (AMD EPYC).", "Together these used 29 vCPU-hours."]}}